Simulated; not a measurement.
{"defect": "a vacancy of O", "passivant": "H and OH", "place": "0.7 Å into the amorphous SiO₂ from interface 2, the C face, (000-1), of 4H-SiC under SiO₂", "stack": "SiO₂ on the polar faces of 4H-SiC", "series": ["the passivants of one O vacancy (at O256, a vacancy of O) in a stack of SiO₂ on the polar faces of 4H-SiC, by the passivant"], "model": "The clean cell has 282 atoms and is 11.1 × 11.1 Å in the plane. It repeats 15 Å of 4H-SiC and 11 Å of amorphous SiO₂, with no vacuum. In the plane the 4H-SiC has r²SCAN's lattice constant (a = 3.078 Å). The film is one small, fully bonded network of about 2.2 g/cm³, which stands in for the glass. Interface 1 has 11 Si–O bonds to the film, with one C adatom on three Si. Interface 2 has eight C–Si and three C–O bonds to the film. The cell is one of 48 networks that were annealed by switching bonds under a model of springs, with eight H atoms on chosen sorts of site. The learned potential PET-MAD relaxed the lowest, and r²SCAN chose among eight for a low energy, a clean gap, a small field in the channel and a usual density. The cell was aged until 47 anneals and pushes with PET-MAD proposed nothing that r²SCAN put 0.01 eV lower. r²SCAN then relaxed its atoms and its period. A real interface has many local structures, and this is only one.", "method": "Plane-wave PAW DFT in our DFT code, with waves that fade out about a cutoff of 510 eV and end at 561, the one k-point (¼, ¼, ¼) and 0.01 eV of Gaussian smearing. The meta-GGA r²SCAN and the screened hybrid HSE06 each relaxed all the atoms, at a fixed lattice. The learned potential PET-MAD, which knows no charge, relaxed 48 starts of the bare defect and 62 with the passivant, and proposed their forms. Rough neutral single points, and then the relaxed states' orbitals, suggested which charges could be stable with the Fermi level between about -1.6 and 4.7 eV on HSE06's scale below. No charge past ±4 was tried, nor past ±2 in a cell that differs from the clean one only by an O atom or an added H. r²SCAN relaxed the likeliest forms, and any that were built by rule, with the charge +2, +1, 0, −1 or −2 when bare and +2, +1 or 0 with the passivant. In each charge that the bare defect or the passivated one held, it also relaxed any new form among the lowest two that another learned potential found from those forms and 32 or more distortions. For the bare and the passivated defect that search had two rounds, whose starts and forms are counted together, repeats included. The second had more and other distortions, and handed up to twice as many forms to r²SCAN. HSE06 relaxed the lowest of them, and further starts. Each charge's lowest state was then solved again with a free spin and a search for lower electronic states. A charge counts only if it stays at the defect, and its periodic images are removed by this study's own solution of Komsa and Pasquarello's model for layered dielectrics. The single points are only of the charges that HSE06 holds. So small a cell can't show a shallow level. A layer's band edges are calculated apart, in the same functional on a k-mesh, and lined up by the potential at its inner atoms. They are the bulk material's, and lack a thin layer's confinement, though a monolayer's are those of the lone sheet. A crystal's have r²SCAN's shift from spin–orbit coupling, which nothing else has, and a glass's lie in the tails of its bands. No energy has vibrations or temperature.", "known_errors": "Against 10 measured activation energies of H₂'s reaction with dangling bonds and of the H's loss, with zero-point terms, HSE06 was 0.35 eV off on average (16% of their size). That missed our marks, but beat predicting no change between like cases. The others' mean misses were: HISS 0.36 eV (17%), r²SCAN 0.39 eV (18%). At the Si and Ge of a channel, its barriers counted from H₂ in the gas were on average 0.33 eV too low (21%), and its energies to free an H atom 0.48 eV too high (18%). Some of the measured barriers count from H₂ dissolved in the oxide, which could move that first error by 0.1 eV (6%) either way. Those are all in Si, SiGe, SiC or SiO₂, and no other material's, passivant's or step's energy was checked. r²SCAN's anharmonic X–H stretches were on average 2.6% from 12 measured ones, some of them on free surfaces. That failed our check, as it did no better between like cases than predicting no change. Against 10 measured levels of dangling bonds at Si and SiC under SiO₂, HSE06 was 0.58 eV off on average (28% of the gap). That failed our check, as it did no better between like cases than predicting no change. On Si its +1/0 levels were on average 0.31 eV too low (28%), and its 0/−1 levels 0.13 eV too high (12%). On SiC those of a C adatom over a second-layer C, which may not be the measured centre, were 2.01 eV too high (62%). On the hollow site, which was tried afterwards, its +1/0 level was 0.43 eV too low (13%), and its 0/−1 level 0.92 eV too high (28%). Against 46 measured levels of main-group defects in bulk crystals, placed in the middle of such stacks' channels, HSE06 gave a value for 43, and was 0.13 eV off on average (7% of the gap). That missed our marks, but beat predicting no change between like cases. Against 24 measured levels of transition metals placed likewise, HSE06 was 0.18 eV off on average (13% of the gap). That passed our check. Against 9 measured levels in insulators, which are less surely assigned, HSE06 gave a value for 7, and was 0.54 eV off on average (8% of the insulator's calculated gap), mostly too low. That missed our marks, but beat predicting no change between like cases. Against 36 measured valence offsets at insulators, HSE06 was 0.73 eV off on average (36% of their size), mostly too low. That missed our marks, but beat predicting no change between like cases. HSE06's isotropic hyperfine couplings were a median of 22% from 9 measured ones. That missed our marks, but beat predicting no change between like cases. This stack's HSE06 barrier for holes from 4H-SiC into amorphous SiO₂, at its (0001) face, is 0.64 eV (23%) under the median of 4 laboratories' measurements, which span 1.1 eV. This stack's HSE06 barrier for electrons from the valence edge of 4H-SiC into amorphous SiO₂, at its (0001) face, is 0.72 eV (12%) under one laboratory's measurement. A 4×4 k-mesh moved r²SCAN's formation energies of seven defects by up to 0.03 eV (about 1%) in a stack on Si that is 12 Å wide, and a Si vacancy's by 0.18 eV (about 5%) in one of 11 Å. The search for forms had one round unless the method says two, and it can miss a lower one, above all in a glass. After one round, a harder search put some charge over 0.1 eV lower in r²SCAN in 18 of 70 random defects, by 0.55 eV on average (19% of those formation energies) and up to 1.3. After two, a third round did so in 8 of 50 others, by 0.47 eV on average (23% of those formation energies) and up to 1.0. A state with fewer than two unpaired electrons had our DFT code's light search for lower electronic states, and its standard one lowered none of 180 such states. In 139 defects, VASP's r²SCAN levels on the same structures differed by 0.02 eV on average (0.8% of the first layer's HSE06 gap). In 73 cases drawn at random, a wider search from another seed found a passivated form over 0.1 eV lower in r²SCAN for 21, by up to 3.44 eV (74% of its binding energy). In 69 cases, VASP's r²SCAN binding energy on the same structures differed by 0.03 eV on average (0.5%).", "notes": ["In each charge the search preferred forms in which each group stays whole. One with other bonds can be lower.", "Bare: In HSE06's charge −2 one of the stack's own H atoms has left its bond (C2–H187), which makes another defect. Its energy and levels include that reaction.", "Bare: The defect may have further levels in its own layer's wider gap, since a charge whose orbital lies in the bands of 4H-SiC can't be kept on it here.", "Bare: At a level outside the gap of 4H-SiC, one of the two charges would in time give its carrier to those bands. It stays at the defect here, since this thin cell's gap is wider or its own atoms hold it.", "With the passivant: Other charges were tried only in r²SCAN, which gave none that HSE06 took up. This cell can't show a shallow level.", "With the passivant: The defect may have further levels in its own layer's wider gap, since a charge whose orbital lies in the bands of 4H-SiC can't be kept on it here.", "With the passivant: In charge 0 it lies 2.1 Å into the amorphous SiO₂ from interface 2, the C face, (000-1), of 4H-SiC under SiO₂."], "conventions": "Edges, levels and orbitals count from each functional's own valence edge of 4H-SiC, where that layer comes nearest to the bare defect. A built-in field makes that edge vary with depth, which moves any energy that changes the charge. A binding energy is what it takes to remove the passivant, and a reaction energy is negative where passivation gives energy off. An energy at an edge or at mid-gap has the Fermi level there in 4H-SiC, and each defect in its lowest held charge. Atoms keep their numbers in the clean stack, added ones follow those, and z runs across the layers. Each near atom is at its periodic image nearest the defect, so a bond may cross the cell's edge. An IAO charge is an atom's charge in our DFT code's intrinsic atomic orbitals.", "band_edges_eV": {"HSE06": {"4H-SiC": {"valence": 0.0, "conduction": 3.13}, "amorphous SiO₂": {"valence": -2.32, "conduction": 5.15}}, "HISS": {"4H-SiC": {"valence": 0.0, "conduction": 3.67}, "amorphous SiO₂": {"valence": -2.64, "conduction": 5.91}}, "TASK": {"4H-SiC": {"valence": 0.0, "conduction": 2.96}, "amorphous SiO₂": {"valence": -2.08, "conduction": 6.42}}, "r²SCAN": {"4H-SiC": {"valence": 0.0, "conduction": 2.6}, "amorphous SiO₂": {"valence": -1.89, "conduction": 4.48}}, "G₀W₀ from HSE06, in the bulk crystal, on HSE06's scale, with no like correction to the defect's levels": {"known_error": "G₀W₀'s edges aren't shown to be better than the hybrids'. It has no vertex terms or vibrations, its gap of Si is 1.41 eV, or 26% over the 1.12 measured at room temperature, and a start from r²SCAN made seven crystals' gaps 6 to 15% narrower.", "4H-SiC": {"valence": -0.68, "conduction": 3.01}}}, "binding_energy_eV": {"against a free H atom and a free OH radical": {"with both in charge 0": {"HSE06": 8.04, "HISS": 8.32, "r²SCAN": 8.29}, "at the valence edge": {"HSE06": 8.04, "HISS": 8.32, "r²SCAN": 8.29}, "at mid-gap": {"HSE06": 8.04, "HISS": 8.32, "r²SCAN": 8.29}, "at the conduction edge": {"HSE06": 8.04, "HISS": 8.32, "r²SCAN": 8.29}}}, "reaction_energy_at_mid-gap_eV": {"exchanging atoms with H₂ molecules and O₂ molecules": {"HSE06": -5.38, "HISS": -5.83, "r²SCAN": -5.5}, "from H₂O": {"HSE06": -2.77, "HISS": -3.07, "r²SCAN": -3.02}}, "effect on the gap of 4H-SiC": {"bare, it is neutral across the gap; with the passivant, it is neutral across the gap": ["HSE06", "HISS", "r²SCAN"]}, "lowest_held_charges_as_the_Fermi_level_rises_through_that_gap": {"bare": {"HSE06": ["0"], "HISS": ["0"], "TASK": ["0"], "r²SCAN": ["0"]}, "passivated": {"HSE06": ["0"], "HISS": ["0"], "r²SCAN": ["0"]}}, "charge_transition_levels_eV": {"bare": {"+1/0": {"HSE06": -0.66, "HISS": -0.26, "TASK": -0.74, "r²SCAN": -0.93}, "0/−1, which are never the lowest together in HSE06": {"HSE06": 3.97, "HISS": 4.42, "TASK": 3.55, "r²SCAN": 3.38}, "0/−2": {"HSE06": 3.61, "HISS": 4.0, "TASK": 3.09, "r²SCAN": 3.09}, "−1/−2, which are never the lowest together in HSE06": {"HSE06": 3.26, "HISS": 3.58, "TASK": 2.63, "r²SCAN": 2.79}}, "passivated": "No deep level was found."}, "agreement_of_the_functionals": {"spread_of_the_binding_energy_at_mid-gap": "0.28 eV, or 3% of HSE06's binding energy", "all_give_the_reaction_with_the_elements_one_sign": true, "all_give_one_effect_on_the_gap": true}, "bare_at_mid-gap_in_HSE06": [{"charge": "0", "net_spin_moment_mu_B": 0, "atoms": [{"atom": "C3", "bonds_angstrom": {"Si17": 1.899, "Si18": 1.903, "Si20": 1.98, "Si214": 2.029}, "bond_angles_degrees": [93.6, 102.2, 104.2, 104.6, 107.6, 140.9], "iao_charge": -1.04, "iao_charge_in_the_clean_stack": -0.56}, {"atom": "Si214", "bonds_angstrom": {"O261": 1.603, "O271": 1.64, "O242": 1.66, "C3": 2.029}, "bond_angles_degrees": [101.3, 102.5, 103.0, 105.5, 119.4, 122.0], "iao_charge": 1.62, "iao_charge_in_the_clean_stack": 1.79}], "distances_across_the_defect_angstrom": {"C3–Si214": 2.03}, "new_bonds_angstrom": {"C3–Si214": 2.03}, "largest_move_of_a_host_atom_angstrom": {"within 5 Å": 0.52, "beyond": 0.2}, "included_correction_for_periodic_images_eV": 0.0}], "passivated_in_HSE06": [{"charge": "0", "net_spin_moment_mu_B": 0, "atoms": [{"atom": "H283", "bonds_angstrom": {"C3": 1.097}, "iao_charge": 0.21}, {"atom": "O284", "bonds_angstrom": {"H285": 0.962, "Si214": 1.602}, "bond_angles_degrees": [120.9], "iao_charge": -0.85}, {"atom": "H285", "bonds_angstrom": {"O284": 0.962}, "iao_charge": 0.41}, {"atom": "C3", "bonds_angstrom": {"H283": 1.097, "Si18": 1.868, "Si20": 1.872, "Si17": 1.873}, "bond_angles_degrees": [107.3, 107.4, 108.1, 110.4, 110.6, 112.7], "iao_charge": -0.99, "iao_charge_in_the_clean_stack": -0.56}, {"atom": "Si214", "bonds_angstrom": {"O284": 1.602, "O271": 1.612, "O261": 1.622, "O242": 1.638}, "bond_angles_degrees": [104.8, 107.2, 108.9, 109.4, 111.2, 115.4], "iao_charge": 1.8, "iao_charge_in_the_clean_stack": 1.79}], "distances_across_the_defect_angstrom": {"C3–Si214": 3.9}, "new_bonds_angstrom": {"C3–H283": 1.1, "Si214–O284": 1.6, "O284–H285": 0.96}, "largest_move_of_a_host_atom_angstrom": {"within 5 Å": 1.13, "beyond": 0.12}, "included_correction_for_periodic_images_eV": 0.0, "near_atoms_angstrom": {"Si214": [-0.67, 0.02, -0.04], "O261": [0.78, 0.64, -0.44], "O242": [-0.72, -1.61, 0.1], "O271": [-1.02, 0.69, 1.38], "O284": [-1.73, 0.44, -1.16], "H283": [1.97, 0.01, 1.7], "H285": [-1.92, -0.14, -1.9], "Si208": [1.95, 1.57, -1.06], "C14": [-0.97, 0.71, 2.81], "C3": [2.01, 0.0, 2.8], "O270": [0.45, -1.16, -3.25], "O273": [2.94, 1.9, 0.18], "H185": [1.14, 2.96, 1.76], "O262": [-2.7, 2.38, 0.4], "C13": [-0.12, -2.27, 2.83], "Si18": [0.75, 1.23, 3.42], "Si17": [1.59, -1.72, 3.39], "O249": [-4.28, 0.06, 0.41], "O275": [4.26, -0.52, -0.36], "O276": [-2.09, -0.78, -3.78], "H187": [2.81, -2.97, 1.72], "Si203": [-0.61, -0.94, -4.44], "Si20": [3.74, 0.53, 3.29]}}], "hydrogen's_vibrations_in_r²SCAN": {"charge": "0", "stretches_with_only_that_bond's_atoms_moving_per_cm": [{"bond": "C3–H283", "length_angstrom": 1.098, "with_H": {"harmonic": 3025, "anharmonic_fundamental": 2909}, "with_D": {"harmonic": 2221, "anharmonic_fundamental": 2158}}, {"bond": "O284–H285", "length_angstrom": 0.966, "with_H": {"harmonic": 3714, "anharmonic_fundamental": 3507}, "with_D": {"harmonic": 2704, "anharmonic_fundamental": 2594}}]}, "higher_forms_with_the_passivant": {"charge 0": {"r²SCAN": [{"eV_higher": 0.13, "net_spin_moment_mu_B": 0, "new_bonds_angstrom": {"C3–H283": 1.1, "Si214–O284": 1.6, "O284–H285": 0.96}}, {"eV_higher": 1.08, "net_spin_moment_mu_B": 0, "new_bonds_angstrom": {"C3–H283": 1.09, "Si214–O284": 1.64, "O284–H285": 0.98}}]}}, "charges_tried_and_not_held_with_the_passivant": {"r²SCAN": {"+2": "a hole lay in the stack's own filled states, wholly or in part", "+1": "a hole lay in the stack's own filled states, wholly or in part"}}, "run_times": ["r²SCAN relaxation in our DFT code, 27 runs (281 to 282 atoms): 48 to 423 s each on 16 vCPUs (AMD EPYC, Intel Xeon).", "search of the defect's forms with the learned potential PET-MAD, 4 runs (281 to 284 atoms): 319 to 740 s each on 16 vCPUs (AMD EPYC, Intel Xeon).", "r²SCAN single point with a search for lower states in our DFT code, 7 runs (281 to 282 atoms): 100 to 412 s each on 16 vCPUs (AMD EPYC, Intel Xeon).", "r²SCAN rough single points on the proposed forms in our DFT code, 7 runs (281 to 284 atoms): 48 to 138 s each on 16 vCPUs (AMD EPYC, AMD EPYC 9755, Intel Xeon).", "relaxations with a learned potential, and not DFT, 11 runs (281 to 284 atoms): 7 to 16 s each on one shared H100.", "HSE06 relaxation in our DFT code (282 atoms): 221 s on 16 vCPUs (AMD EPYC).", "HSE06 single point with a search for lower states in our DFT code, 6 runs (281 to 282 atoms): 29 to 62 s each on one H200.", "HSE06 relaxation in our DFT code, 5 runs (281 atoms): 13 to 28 s each on one H200.", "HISS single point with a search for lower states in our DFT code, 5 runs (281 to 282 atoms): 44 to 56 s each on one H200.", "TASK single point with a search for lower states in our DFT code, 5 runs (281 to 282 atoms): 84 to 288 s each on 16 vCPUs (AMD EPYC, Intel Xeon).", "r²SCAN relaxation in our DFT code, 10 runs (284 atoms): 10 to 22 s each on one H100.", "r²SCAN single point with a search for lower states in our DFT code (284 atoms): 15 s on one H100.", "HSE06 relaxation in our DFT code (284 atoms): 18 s on one H100.", "HSE06 single point with a search for lower states in our DFT code (284 atoms): 32 s on one H100.", "HISS single point with a search for lower states in our DFT code (284 atoms): 50 s on one H100.", "r²SCAN displacements of hydrogen in our DFT code (284 atoms): 621 s on 16 vCPUs (Intel Xeon 6975P-C)."]}